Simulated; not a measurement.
{"formula": "Na2LiLaBr6", "space_group": "R3", "property": "orbital make-up of the electronic states", "method": {"name": "r²SCAN+rVV10, with Löwdin's projections of the states", "program": "our DFT code", "known_error": "In our tests on 61 crystals, our DFT code and VASP agreed within 0.05 eV on a centre and 1 point on a share nine times in ten, but another choice of orbitals often changes a share by 10 to 60% of itself, and typically moves a centre by 0.1 eV, or by 0.3 for an early metal's d and 0.7 for a metal's p."}, "notes": ["Our DFT code projects the states on free atoms' orbitals, made orthogonal by Löwdin's method, and our own script averages over energy, so counts and shares are approximate.", "A shell's centre is the mean energy of the middle 80% of its filled states, over all its element's atoms, and its marks are the means around their 10% and 90% points. Its count includes its share of the bonds, so a formally empty shell has one too.", "Energies are from the valence-band top, and states are counted down to −12 eV, or −17 for La 5d and Br 4p. A shell may have gaps between its marks, so its centre is a mean and needn't be a level. Weight in a distant band can pull a mark far out, and the centre too.", "The shares of the highest filled and the lowest empty state are means over any states that are degenerate with them. Those within 0.3 eV can differ, since a flatter band nearby can outweigh that state.", "The rest of the states lies in shells that aren't named, such as most elements' outer s, or in no orbital, as between the atoms. Most metals' empty p shells aren't projected on, so their neighbours' counts and shares take in part of that weight.", "The d shell of La is wide enough to take in part of the neighbours' states, so its weight in the filled states can be too high.", "The f shell of La is empty in the free atom, so its count is mixed in from other states, and its weight in the filled states depends much on the projection.", "r²SCAN puts the empty f levels of La too low, so their share of the lowest empty states can be too high.", "These states are calculated without spin–orbit coupling, which would split Br 4p.", "The remaining notes are on the crystal's structure and ground state.", "The gap of a halide in r²SCAN+rVV10 is typically 25 to 35% too narrow, by our tests."], "structure": {"cell": {"a": 7.257, "c": 19.683}, "sites": [["Na", "3a", 0, 0, 0], ["Na", "3a", 0, 0, 0.4993], ["Li", "3a", 0, 0, 0.1992], ["La", "3a", 0, 0, 0.6948], ["Br", "9b", 0.0271, 0.6874, 0.2663], ["Br", "9b", 0.0378, 0.3614, 0.7712]], "relaxed_in": "r²SCAN+rVV10", "starting_structure": "a calculated one from the Alexandria database"}, "values": {"filled_shells": {"La 5d": {"electrons_per_atom": 1.6, "centre_eV": null, "lower_mark_eV": null, "upper_mark_eV": -0.6}, "La 4f": {"electrons_per_atom": 0.2, "centre_eV": -0.54, "lower_mark_eV": -1.4, "upper_mark_eV": -0.1}, "Br 4p": {"electrons_per_atom": 5.6, "centre_eV": -0.93, "lower_mark_eV": -2.0, "upper_mark_eV": -0.2}}, "shares_within_0.3_eV_of_the_valence_band_top_percent": {"Br 4p": 97, "La 4f": 1, "La 5d": 1, "the rest": 1}, "shares_within_0.3_eV_of_the_conduction_band_bottom_percent": {"La 4f": 97, "Br 4p": 1, "the rest": 1}, "shares_of_the_highest_filled_state_percent": {"Br 4p": 96, "La 4f": 3, "the rest": 1}, "shares_of_the_lowest_empty_state_percent": {"La 4f": 99, "the rest": 1}}, "ground_state": {"method": "r²SCAN+rVV10", "program": "our DFT code", "energy_above_hull_meV_per_atom": 59, "magnetic_order": "none"}, "notes_on_the_results": {"notes": ["Part of La 5d lies far down, among the s bands, which pull its lower mark down to −12.5 eV, and can pull its centre too, which comes out at −2.52 eV, so neither is given as a value."]}, "run_times": {"this_property": ["Our DFT code, r²SCAN+rVV10 single point with density of states (10 atoms, 5×5×5 k-mesh, 10×10×10 k-mesh for the density of states): 34 s on 16 vCPUs (Intel Xeon)."]}}